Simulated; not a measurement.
{"formula": "Rb6Br5F", "space_group": "C2/m", "property": "band gap", "method": {"name": "HSE06, without phonons or spin–orbit coupling, but for the values that name the coupling", "program": "dft"}, "notes": ["The change that spin–orbit coupling makes to the gap is from HSE06 made self-consistent with it."], "structure": {"cell": {"a": 8.159, "b": 14.104, "c": 8.118, "beta": 109.74}, "sites": [["Rb", "4i", 0.28, 0, 0.7324], ["Rb", "8j", 0.2268, 0.3492, 0.7299], ["Br", "2a", 0, 0, 0], ["Br", "4g", 0, 0.3238, 0], ["Br", "4h", 0, 0.1649, 0.5], ["F", "2d", 0, 0.5, 0.5]], "relaxed_in": "r²SCAN+rVV10", "starting_structure": "a calculated one from the Alexandria database"}, "values": {"band_gap_eV": 5.46, "gap_type": "direct", "valence_top_at": "Γ", "conduction_bottom_at": "Γ", "least_direct_gap_eV": 5.46, "band_gap_with_spin_orbit_eV": 5.3, "least_direct_gap_with_spin_orbit_eV": 5.3}, "ground_state": {"method": "r²SCAN+rVV10", "program": "dft", "energy_above_hull_meV_per_atom": 43, "band_gap_eV": 4.77, "magnetic_order": "none"}, "notes_on_the_results": {"on_the_method": {"known_error": "In our tests on ten ionic halides to which it gave 4 to 6 eV, HSE06 was 1.1 to 2.6 eV narrower than the measured band gap."}}, "run_times": {"this_property": ["HSE06 single point with band energies, 2 runs (12 atoms): 15 s (8 k-points, bands at 3 k-points) and 19 s (18 k-points, bands at 4 k-points) on 16 vCPUs (Intel Xeon).", "r²SCAN+SOC single point with band energies (12 atoms, 20 k-points, with a search for the band edges over many further k-points): 16 s on 16 vCPUs (Intel Xeon).", "HSE06+SOC single point (12 atoms, 8 k-points): 57 s on 16 vCPUs (Intel Xeon).", "r²SCAN single point, 2 runs (12 atoms): 11 s (3×3×3 k-mesh) and 25 s (100 k-points) on 4 vCPUs (Intel Xeon).", "r²SCAN single point with band energies (12 atoms, 3×3×3 k-mesh, bands at 75 k-points): 8 s on 16 vCPUs (Intel Xeon).", "r²SCAN single point with band energies (12 atoms, 3×3×3 k-mesh, bands at 5 k-points): 14 s on 4 vCPUs (Intel Xeon).", "Together these used 34 vCPU-minutes."]}}